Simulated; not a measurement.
{"material": "amorphous B₄₄Al₃₃Ge₂₃ oxide", "family": "silicate glasses and oxynitrides", "design": {"base": "B", "second": "Al", "second_percent": 33, "third": "Ge", "third_percent": 23, "fourth": null, "fourth_percent": 0, "nitrogen": 0}, "nominal_atomic_percent": {"Al": 12.62, "B": 16.83, "Ge": 8.8, "O": 61.76}, "method": "One cell of this glass, which learned potentials quenched from the melt and DFT then relaxed. One cell's values scatter about the glass's. Springs kept the hot anions from pairing. So fast a quench leaves more disorder than a real glass has, and the composition may really crystallise or unmix. VASP then calculated the cells in r²SCAN+rVV10 at one k-point, without spin. A cell counts as relaxed if no force is over 0.15 eV/Å. A learned potential proposes how the ions follow a strain or a field, and directions in which it slides are pinned. That can leave one cell's modulus a fifth too high. The moduli are Voigt's averages, an upper bound. Neighbours are counted within 1.32 times the cation's usual distance to its three nearest anions, and their means are over the cations. The mean bond length averages each kind of bond's median. The formation energy is from the elements' crystals and molecules, whose runs had their own cutoff and k-meshes, with no correction. The electrons' responses are plain r²SCAN's. The spectrum is of independent electrons on a finer mesh, with the empty bands raised by HSE06's shift. Tauc's line is fitted where α is 30,000 to 200,000 per cm, and no gap is given where it ends well below the cells' lowest transitions. The index is at 633 nm, from ε∞ in a finite field, with that spectrum's dispersion.", "check_against_measurements": {"summary": "Against measurements on dense films and bulk glasses of oxides and oxynitrides, this method's mean error, and its root-mean-square error in a change, were: density 1% low and 5% (45 cases); Young's modulus 18% low and 21% (29 cases); index 1% high and 3% (34 cases); dielectric constant κ 3% low and 37% (76 cases); Tauc gap 13% low and 23% (31 cases, and 1 with no value). Over amorphous materials of all sorts, they were 1% high and 2% for 50 bond lengths, and 1% high and 13% for 53 coordination numbers. No formation energy or thermal conductivity was compared.", "properties": {"density": {"bar": "met", "least_change_taken_as_resolved": "12%"}, "Young's modulus": {"bar": "missed, with an error in a change of 21% (23% among films), against a bar of 11% and 64% for predicting no change", "least_change_taken_as_resolved": "26%"}, "refractive index": {"bar": "missed, with an error in a change of 4.1% among films, against a bar of 3.5% and 19% for predicting no change", "least_change_taken_as_resolved": "7%"}, "dielectric constant κ": {"bar": "missed, with an error in a change of 37% (45% among films), against a bar of 15% and 90% for predicting no change", "least_change_taken_as_resolved": "57%"}, "Tauc gap": {"bar": "missed, with an error in a change of 23%, against a bar of 9% and 39% for predicting no change", "least_change_taken_as_resolved": "26%"}, "mean bond length": {"bar": "missed, with an error in a change of 2.7% among films, against a bar of 2% and 22% for predicting no change", "least_change_taken_as_resolved": "4%"}, "mean coordination number": {"bar": "missed, with an error in a change of 13% (15% among films), against a bar of 10% and 69% for predicting no change", "least_change_taken_as_resolved": "17%"}}}, "atoms_in_the_cell": {"Al": 13, "B": 17, "Ge": 9, "O": 63}, "density_g_per_cm3": 2.975, "youngs_modulus_gpa": 70.303, "mean_coordination": 3.897, "mean_bond_length_angstrom": 1.648, "formation_energy_ev_per_atom": -2.494, "static_dielectric_constant": 6.135, "refractive_index": 1.609, "tauc_gap_ev": 5.17, "bulk_modulus_gpa": 44.912, "shear_modulus_gpa": 28.369, "electronic_dielectric_constant": 2.552, "hse06_gap_between_levels_at_gamma_ev": 5.123, "failures": [], "structure_from_the_learned_potential": {"cubic_cell_side_angstrom": 10.738, "positions_angstrom": {"Al": [[4.091, 8.24, 2.709], [8.74, 7.802, 8.942], [1.997, 2.167, 5.325], [6.171, 9.172, 6.54], [5.102, 5.634, 3.075], [4.017, 2.708, 8.542], [10.135, 1.916, 0.931], [4.819, 1.305, 6.072], [5.182, 4.171, 5.491], [7.322, 1.511, 6.405], [4.845, 3.554, 0.51], [3.599, 2.629, 3.054], [2.074, 3.912, 10.72]], "B": [[9.84, 2.166, 5.14], [3.268, 6.625, 5.023], [9.231, 6.255, 6.328], [9.054, 6.263, 0.531], [7.409, 2.44, 0.988], [4.53, 6.503, 0.46], [7.784, 1.95, 9.333], [0.743, 1.705, 3.32], [7.212, 5.648, 5.301], [5.613, 5.405, 9.378], [6.919, 9.278, 9.118], [4.967, 0.063, 2.298], [2.954, 4.672, 6.668], [7.575, 5.33, 7.69], [1.725, 0.239, 7.454], [9.218, 3.478, 8.423], [2.384, 6.051, 8.792]], "Ge": [[6.6, 8.742, 3.535], [0.725, 2.039, 9.208], [5.565, 0.526, 10.378], [0.014, 6.341, 2.476], [2.055, 8.346, 1.058], [0.36, 4.767, 5.236], [2.931, 8.284, 7.118], [8.98, 8.527, 1.814], [0.079, 9.841, 9.99]], "O": [[10.458, 2.998, 8.102], [1.261, 6.848, 1.363], [3.72, 6.753, 3.731], [5.801, 10.087, 9.16], [3.226, 3.42, 1.256], [0.265, 1.5, 4.648], [9.961, 7.765, 3.111], [5.765, 7.429, 2.709], [8.834, 1.463, 5.605], [2.568, 7.414, 8.607], [1.662, 1.412, 6.827], [10.572, 6.034, 6.323], [5.061, 9.778, 3.32], [2.257, 5.265, 7.688], [5.035, 6.521, 9.942], [3.629, 1.729, 4.877], [10.181, 9.333, 0.877], [1.855, 3.952, 5.773], [8.169, 7.094, 1.23], [3.829, 7.6, 0.964], [10.128, 8.889, 8.738], [0.515, 3.038, 0.09], [7.725, 8.854, 10.087], [2.607, 9.149, 2.484], [4.527, 1.284, 2.444], [1.747, 9.369, 10.456], [4.343, 1.248, 7.71], [7.503, 1.448, 8.151], [3.991, 3.734, 6.97], [2.089, 9.794, 6.935], [5.415, 10.313, 1.092], [7.843, 9.565, 2.648], [6.205, 0.139, 6.03], [2.313, 5.511, 10.043], [4.6, 8.556, 6.864], [6.666, 5.297, 6.522], [9.79, 5.386, 1.351], [8.515, 4.238, 7.573], [10.25, 0.855, 10.228], [6.859, 8.335, 5.158], [4.583, 1.928, 10.244], [8.591, 2.359, 1.547], [0.202, 1.192, 2.256], [9.263, 6.424, 9.969], [8.51, 6.026, 5.174], [1.853, 2.497, 3.43], [1.219, 0.342, 8.755], [7.198, 1.45, 10.54], [8.601, 3.011, 9.589], [6.373, 3.205, 1.264], [4.453, 4.025, 3.721], [2.419, 7.495, 5.599], [9.864, 3.539, 5.077], [0.818, 5.379, 3.678], [7.277, 8.809, 7.867], [2.35, 2.863, 9.238], [3.769, 5.551, 5.734], [6.344, 5.323, 4.321], [4.945, 4.178, 9.517], [4.853, 5.428, 1.283], [6.075, 2.639, 5.818], [6.833, 5.523, 8.855], [8.528, 6.58, 7.477]]}}, "structure_relaxed_by_dft": {"cubic_cell_side_angstrom": 10.702, "positions_angstrom": {"Al": [[4.071, 8.236, 2.704], [8.706, 7.782, 8.879], [2.008, 2.151, 5.302], [6.143, 9.102, 6.538], [5.09, 5.625, 3.04], [4.002, 2.698, 8.529], [10.09, 1.894, 0.943], [4.812, 1.294, 6.074], [5.213, 4.163, 5.467], [7.315, 1.473, 6.406], [4.829, 3.578, 0.509], [3.602, 2.63, 3.046], [2.044, 3.912, 0.013]], "B": [[9.83, 2.112, 5.149], [3.264, 6.603, 5.007], [9.232, 6.242, 6.28], [9.015, 6.22, 0.502], [7.375, 2.434, 1.022], [4.477, 6.519, 0.439], [7.76, 1.931, 9.333], [0.759, 1.661, 3.298], [7.229, 5.632, 5.203], [5.55, 5.424, 9.307], [6.887, 9.232, 9.13], [4.952, 0.072, 2.315], [2.982, 4.652, 6.651], [7.53, 5.336, 7.621], [1.728, 0.251, 7.426], [9.162, 3.491, 8.413], [2.343, 6.039, 8.776]], "Ge": [[6.589, 8.718, 3.529], [0.712, 2.047, 9.188], [5.527, 0.521, 10.355], [10.69, 6.32, 2.472], [2.014, 8.364, 1.086], [0.376, 4.731, 5.22], [2.897, 8.252, 7.093], [8.94, 8.504, 1.778], [0.092, 9.817, 9.919]], "O": [[10.407, 3.016, 8.094], [1.271, 6.838, 1.403], [3.713, 6.74, 3.714], [5.752, 10.023, 9.153], [3.218, 3.421, 1.264], [0.298, 1.461, 4.639], [9.899, 7.746, 3.106], [5.746, 7.426, 2.682], [8.823, 1.403, 5.607], [2.483, 7.41, 8.58], [1.66, 1.44, 6.822], [10.568, 5.998, 6.314], [5.048, 9.761, 3.349], [2.282, 5.242, 7.672], [4.957, 6.535, 9.871], [3.636, 1.703, 4.862], [10.19, 9.253, 0.852], [1.885, 3.936, 5.74], [8.134, 7.047, 1.223], [3.786, 7.604, 0.967], [10.096, 8.864, 8.667], [0.501, 3.025, 0.119], [7.734, 8.852, 10.086], [2.598, 9.173, 2.505], [4.559, 1.312, 2.445], [1.762, 9.374, 10.42], [4.316, 1.226, 7.708], [7.498, 1.417, 8.149], [4.015, 3.711, 6.95], [2.099, 9.782, 6.88], [5.364, 10.261, 1.103], [7.816, 9.556, 2.626], [6.184, 0.109, 6.043], [2.266, 5.504, 10.03], [4.579, 8.462, 6.846], [6.65, 5.288, 6.423], [9.771, 5.346, 1.316], [8.449, 4.229, 7.55], [10.178, 0.853, 10.188], [6.845, 8.281, 5.151], [4.571, 1.942, 10.219], [8.557, 2.331, 1.584], [0.207, 1.14, 2.241], [9.202, 6.39, 9.898], [8.538, 5.994, 5.107], [1.861, 2.467, 3.405], [1.204, 0.344, 8.724], [7.167, 1.427, 10.542], [8.545, 3.022, 9.585], [6.352, 3.229, 1.264], [4.451, 4.022, 3.716], [2.384, 7.452, 5.577], [9.853, 3.487, 5.099], [0.799, 5.322, 3.643], [7.236, 8.731, 7.877], [2.338, 2.867, 9.229], [3.794, 5.543, 5.725], [6.381, 5.303, 4.214], [4.916, 4.181, 9.477], [4.829, 5.436, 1.252], [6.082, 2.611, 5.806], [6.756, 5.575, 8.756], [8.502, 6.575, 7.405]]}}, "run_times": ["melt and quench on the learned potential PET-MAD-S 1.6 (with VASP's single points, to correct its pressure), 6 runs (102 atoms): 5,631 to 7,420 s each on 4 vCPUs (AMD EPYC).", "r²SCAN+rVV10 relaxation in VASP, 6 runs (102 atoms): 604 to 1,532 s each on 16 vCPUs (AMD EPYC, Intel Xeon).", "r²SCAN response to a field in VASP, 4 runs (102 atoms): 1,190 to 1,935 s each on 16 vCPUs (AMD EPYC, Intel Xeon).", "r²SCAN+rVV10 force constants in VASP, 4 runs (102 atoms): 997 to 1,721 s each on 16 vCPUs (AMD EPYC, Intel Xeon).", "r²SCAN+rVV10 elastic constants in VASP, 6 runs (102 atoms): 1,791 to 2,562 s each on 16 vCPUs (AMD EPYC).", "HSE06 levels in VASP, 4 runs (102 atoms): 135 to 311 s each on 16 vCPUs (AMD EPYC).", "r²SCAN optical spectrum in VASP, 4 runs (102 atoms): 526 to 1,022 s each on 16 vCPUs (AMD EPYC)."]}